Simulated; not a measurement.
{"formula": "MnGeN2", "space_group": "Pna2_1", "property": "orbital make-up of the electronic states", "method": {"name": "r²SCAN, with Löwdin's projections of the states", "program": "our DFT code", "known_error": "In our tests on 61 crystals, our DFT code and VASP agreed within 0.05 eV on a centre and 1 point on a share nine times in ten, but another choice of orbitals often changes a share by 10 to 60% of itself, and typically moves a centre by 0.1 eV, or by 0.3 for an early metal's d and 0.7 for a metal's p."}, "notes": ["Our DFT code projects the states on free atoms' orbitals, made orthogonal by Löwdin's method, and our own script averages over energy, so counts and shares are approximate.", "A shell's centre is the mean energy of the middle 80% of its filled states, over all its element's atoms, and its marks are the means around their 10% and 90% points. Its count includes its share of the bonds, so a formally empty shell has one too.", "What a shell has below the lowest energy that is counted, as in the 2s bands of N, O and F, is left out, so its count can be short.", "Energies are from the valence-band top, and states are counted down to −12 eV, or −17 for Ge 4s. A shell may have gaps between its marks, so its centre is a mean and needn't be a level. Weight in a distant band can pull a mark far out, and the centre too.", "The shares of the highest filled and the lowest empty state are means over any states that are degenerate with them. Those within 0.3 eV can differ, since a flatter band nearby can outweigh that state.", "The remaining notes are on the crystal's structure and ground state.", "A real form can lie above another if it is made at high pressure or temperature. DFT can also misrank two forms, as r²SCAN puts rutile above anatase, and hcp Co above bcc.", "r²SCAN can choose the wrong magnetic order, or give one to a crystal that really has none."], "caution": "Some of these results are doubtful; see the notes after them.", "structure": {"cell": {"a": 5.451, "b": 6.61, "c": 5.256}, "sites": [["Mn", "4a", 0.0781, 0.125, 0], ["Ge", "4a", 0.0722, 0.625, 0.0008], ["N", "4a", 0.0625, 0.6048, 0.355], ["N", "4a", 0.1018, 0.1459, 0.3978]], "relaxed_in": "r²SCAN", "starting_structure": "a calculated one from the Materials Project"}, "values": {"filled_shells": {"Mn 3d": {"electrons_per_atom": 5.3, "centre_eV": -2.17, "lower_mark_eV": -4.6, "upper_mark_eV": -0.5}, "Ge 4s": {"electrons_per_atom": 0.7, "centre_eV": -9.53, "lower_mark_eV": -16.3, "upper_mark_eV": -5.5}, "Ge 4p": {"electrons_per_atom": 1.2, "centre_eV": -5.4, "lower_mark_eV": -7.7, "upper_mark_eV": -2.5}, "N 2p": {"electrons_per_atom": 4.4, "centre_eV": -4.1, "lower_mark_eV": -7.4, "upper_mark_eV": -1.2}}, "shares_within_0.3_eV_of_the_valence_band_top_percent": {"Mn 3d": 51, "N 2p": 41, "Ge 4p": 2, "the rest": 6}, "shares_within_0.3_eV_of_the_conduction_band_bottom_percent": {"Ge 4s": 16, "N 2p": 7, "Mn 3d": 6, "Ge 4p": 1, "the rest": 71}, "shares_of_the_highest_filled_state_percent": {"Mn 3d": 47, "N 2p": 46, "Ge 4p": 1, "the rest": 5}, "shares_of_the_lowest_empty_state_percent": {"Ge 4s": 16, "N 2p": 4, "Mn 3d": 2, "the rest": 78}}, "ground_state": {"method": "r²SCAN", "program": "our DFT code", "energy_above_hull_meV_per_atom": 7, "magnetic_order": "antiferromagnetic"}, "notes_on_the_results": {"notes": ["The rest of the states lies in shells that aren't named, such as most elements' outer s, or in no orbital, as between the atoms. At the conduction-band bottom it is so large that the named shells are a poor description. Most metals' empty p shells aren't projected on, so their neighbours' counts and shares take in part of that weight.", "The remaining notes are on the crystal's structure and ground state.", "The crystal lies 7 meV per atom above another structure of this formula, one from our own calculations in space group I-42d.", "Without a U, the gap in r²SCAN of a compound with moments on an open d shell can be several times too narrow."]}, "run_times": {"this_property": ["Our DFT code, r²SCAN single point with density of states (16 atoms, 100 k-points, 990-point k-mesh for the density of states, spin-polarised): 81 s on 16 vCPUs (AMD EPYC)."]}}